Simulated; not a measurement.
{"formula": "Ba2HfZrSe6", "space_group": "Fm-3m", "property": "refractive index and optical absorption", "method": {"name": "r²SCAN+rVV10 by independent particles, moved to HSE06's gap, without excitons, local fields, phonons or spin–orbit coupling", "program": "dft", "known_error": "In our tests on 54 crystals with direct gaps over 1.2 eV, it missed the refractive index measured below the gap by 3% on average, while Abbe numbers were about a quarter too high, and absorption near the edge was often only half the measured."}, "notes": ["The remaining notes are on the crystal's structure and ground state.", "With spin–orbit coupling a gap in r²SCAN+rVV10 is usually too narrow, so it needn't be nearer the real one than the gap without."], "caution": "Some of these results are doubtful; see the notes after them.", "values": {"refractive_index_at_long_wavelengths": 3.13, "electronic_permittivity": 9.77, "refractive_index_at_589_nm": 3.41, "abbe_number": null, "onset_of_direct_absorption_at_1_per_μm_eV": 1.26, "onset_above_band_gap_eV": 0.48, "onset_of_direct_absorption_at_10_per_μm_eV": 1.71, "direct_absorption_at_589_nm_per_μm": 19, "efficiency_of_an_ideal_solar_cell_0.5_μm_thick_by_direct_absorption_percent": 16.7}, "structure": {"cell": {"a": 10.438}, "sites": [["Ba", "8c", 0.25, 0.25, 0.25], ["Hf", "4a", 0, 0, 0], ["Zr", "4b", 0.5, 0.5, 0.5], ["Se", "24e", 0.249, 0, 0]], "relaxed_in": "r²SCAN+rVV10", "starting_structure": "a calculated one from the Alexandria database"}, "ground_state": {"method": "r²SCAN+rVV10", "program": "dft", "energy_above_hull_meV_per_atom": 90, "magnetic_order": "none"}, "notes_on_the_results": {"notes": ["Every transition is moved up by 0.31 eV, which makes the least direct gap 0.78 eV, as in HSE06. That is also its band gap.", "The transition across r²SCAN+rVV10's least direct gap, at Γ, is forbidden or nearly so: its Kane energy 2|p|²/m is under 0.01 eV. The first transition at that point whose mean Kane energy is 1 eV or more lies 0.46 eV higher.", "Direct absorption that is under 1 per μm, but can still matter in a thick piece, begins at the least direct gap of 0.78 eV.", "Up to 8 eV, the mean ε₂, smoothed by 0.1 eV, has peaks of 12 at 3.4 eV and 7.4 at 6.5 eV.", "Light of 589 nm lies above the direct gap, so the index there is the real part of a complex one, which we haven't tested and which can change fast with the wavelength. The index doesn't rise from 656 nm to 486, where it is 3.63 and 3.37, so it has no Abbe number.", "Sunlight (AM1.5G) offers 56.0 mA/cm² above the band gap of 0.78 eV, of which a film 500 nm thick on a mirror, with no reflection at its front, absorbs 37.5. With only the radiative loss of a perfect absorber with that gap, a film's efficiency would be 16.7%.", "Spin–orbit coupling, which is left out, narrows the least direct gap by 0.12 eV, and may move the onsets by as much.", "The onsets share the error of HSE06's gap. In our tests on 27 semiconductors to which it gave under 1 eV, HSE06 missed the measured gap by 0.2 eV on average.", "The remaining notes are on the crystal's structure and ground state.", "The crystal's relaxation began in space group Pmmn with 20 atoms in the primitive cell, and ended within 0.03 Å of the higher symmetry of space group Fm-3m.", "In r²SCAN+rVV10, a gap as narrow as this crystal's is often half the real one, or less."]}, "run_times": {"this_property": ["HSE06 single point (10 atoms, 4×4×4 k-mesh): 22 s on 16 vCPUs (AMD EPYC).", "r²SCAN+rVV10 single point with independent-particle optics (10 atoms, 5×5×5 k-mesh, 148 bands, k·p interpolation between the k-points): 31 s on 4 vCPUs (AMD EPYC).", "r²SCAN+rVV10 single point with independent-particle optics (10 atoms, 5×5×5 k-mesh, 1 k-point for the optics, 34 empty bands): 16 s on 4 vCPUs (AMD EPYC).", "Together these used 9.0 vCPU-minutes."]}}